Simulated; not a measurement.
{"formula": "Ti3Co4Cu", "space_group": "R-3m", "property": "electric field gradients and quadrupole couplings", "method": {"name": "r²SCAN", "program": "dft", "known_error": "In our tests on 74 crystals, none a known magnet or with a U, 83 quadrupole couplings lay typically 10% from the measured ones, but small ones can be far off, and in four salts with nearly degenerate d orbitals Fe's Mössbauer splittings were mostly 1.6 to 3 times too large."}, "notes": ["The gradients are for atoms at rest. Vzz is the tensor's principal value of largest size. A coupling is the size of eQVzz/h, for the isotope's tabulated quadrupole moment Q (Stone, IAEA, INDC(NDS)-0833, 2021). A site's number counts its element's sites in the structure's order.", "The gradients are those of the magnetic state, whose order, uneven filling of the orbitals or slight distortion can give a site a gradient or an asymmetry that the structure's symmetry forbids. Where it makes a site's atoms differ, the largest is given. An NQR line leaves out the hyperfine field of that order, which would split it.", "The remaining notes are on the crystal's structure and ground state.", "r²SCAN puts the magnetic metals Cr, Fe and Co too low in energy beside many of their compounds, so one that has been made can seem unstable, most of all where that element is among its competing phases.", "r²SCAN can give a metal moments that are too large, or that the real one lacks, and can choose the wrong order."], "caution": "The crystal's structure or ground state is in some doubt; see the notes after the results.", "structure": {"cell": {"a": 4.133, "c": 20.284}, "sites": [["Ti", "3a", 0, 0, 0], ["Ti", "6c", 0, 0, 0.243], ["Co", "6c", 0, 0, 0.121], ["Co", "6c", 0, 0, 0.3729], ["Cu", "3b", 0, 0, 0.5]], "relaxed_in": "r²SCAN", "starting_structure": "a calculated one from the Alexandria database"}, "values": {"sites": {"Ti1": {"Vzz_1e21_V_per_m2": 1.72, "asymmetry": 0.31, "isotope": "49Ti", "quadrupole_coupling_size_MHz": 10.3, "highest_NQR_line_MHz": 2.18}, "Ti2": {"Vzz_1e21_V_per_m2": 0.99, "asymmetry": 0.76, "isotope": "49Ti", "quadrupole_coupling_size_MHz": 5.89, "highest_NQR_line_MHz": 1.18}, "Co1": {"Vzz_1e21_V_per_m2": 3.82, "asymmetry": 0.1, "isotope": "59Co", "quadrupole_coupling_size_MHz": 38.8, "highest_NQR_line_MHz": 8.31}, "Co2": {"Vzz_1e21_V_per_m2": -1.54, "asymmetry": 0.71, "isotope": "59Co", "quadrupole_coupling_size_MHz": 15.6, "highest_NQR_line_MHz": 3.17}, "Cu": {"Vzz_1e21_V_per_m2": 1.64, "asymmetry": 0.48, "Vzz_axis": "towards a neighbouring Ti", "isotope": "63Cu", "quadrupole_coupling_size_MHz": 8.74, "highest_NQR_line_MHz": 4.53}}}, "ground_state": {"method": "r²SCAN", "program": "dft", "energy_above_hull_meV_per_atom": 29, "magnetic_order": "antiferromagnetic"}, "notes_on_the_results": {"notes": ["By Löwdin's projections, Cu's d orbitals hold 9.70 electrons, and dxy + dx²−y² − (dxz + dyz)/2 − dz² is +0.01, with z along the axis of Vzz. These counts move charge from anions to cations, so they compare only between sites with like neighbours, and to about 0.03 electron. A positive imbalance makes Vzz more positive, but uneven p orbitals, which aren't counted, often outweigh it.", "At Ti1, Ti2, Co1 and Co2, a coarser mesh of k-points may change the gradient by up to a quarter, or by 0.04 × 10²¹ V/m² where it is small.", "The remaining notes are on the crystal's structure and ground state.", "In its magnetic order, a distortion strains the crystal by up to 2.6% and shifts atoms by up to 0.02 Å, which is averaged out in the structure that is given."]}, "run_times": {"this_property": ["r²SCAN single point with electric field gradients, 2 runs (16 atoms, spin-polarised): 64 s (420 k-points) and 2.3 min (972 k-points) on 16 vCPUs (AMD EPYC).", "r²SCAN single point (16 atoms, 420 k-points, spin-polarised): 83 s on 16 vCPUs (AMD EPYC).", "Together these used 76 vCPU-minutes."]}}